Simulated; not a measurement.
{"formula": "Fe4Pd15Ag", "space_group": "P4/mmm", "property": "Bader charges", "method": {"name": "r²SCAN, with Bader's analysis of the density", "program": "our DFT code", "known_error": "In our tests on over 100 crystals, our DFT code's and VASP's mean charges of an element differed by 0.01 e in the median, and by about 0.3 e at most, in perchlorates, where our DFT code's match a calculation with all the electrons."}, "notes": ["Sites are numbered by element in the order of the structure's list, and are given only where an element's atoms differ by 0.05 e or more.", "A Bader charge is not an oxidation state: in a salt it's usually smaller, and in an alloy it also counts how the atoms share the space.", "Our own script averages the atoms' charges, and gives any maximum of the density on a bond between two like atoms of a non-metal or metalloid to those atoms.", "Electrons between the atoms, as in an electride, count as an atom's unless the density has a maximum there.", "The remaining notes are on the crystal's structure and ground state.", "r²SCAN puts the magnetic metals Cr, Fe and Co too low in energy beside many of their compounds, so one that has been made can seem unstable, most of all where that element is among its competing phases.", "r²SCAN can give a metal moments that are too large, or that the real one lacks, and can choose the wrong order."], "values": {"mean_charges_e": {"Fe": 0.85, "Pd": -0.24, "Ag": 0.13}, "charges_of_unlike_sites_e": {"Pd1": -0.1, "Pd2": -0.28, "Pd3": -0.25, "Pd4": -0.27, "Pd5": -0.18, "Pd6": -0.28}, "mean_basin_volumes_Å3": {"Fe": 10.8, "Pd": 15.6, "Ag": 15.0}}, "structure": {"cell": {"a": 3.883, "c": 19.361}, "sites": [["Fe", "2g", 0, 0, 0.2007], ["Fe", "2g", 0, 0, 0.4009], ["Pd", "1c", 0.5, 0.5, 0], ["Pd", "2e", 0, 0.5, 0.5], ["Pd", "2h", 0.5, 0.5, 0.2044], ["Pd", "2h", 0.5, 0.5, 0.4012], ["Pd", "4i", 0, 0.5, 0.1067], ["Pd", "4i", 0, 0.5, 0.3027], ["Ag", "1a", 0, 0, 0]], "relaxed_in": "r²SCAN", "starting_structure": "a calculated one from the Alexandria database"}, "ground_state": {"method": "r²SCAN", "program": "our DFT code", "energy_above_hull_meV_per_atom": 15, "magnetic_order": "ferromagnetic"}, "run_times": {"this_property": ["Our DFT code, r²SCAN single point with Bader charges (20 atoms, 784 k-points, spin-polarised): 4.0 min on 16 vCPUs (Intel Xeon)."]}}